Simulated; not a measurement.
{"formula": "Bi7ScTi6O24", "space_group": "P1", "property": "electric field gradients and quadrupole couplings", "method": {"name": "r²SCAN", "program": "dft", "known_error": "In our tests on 74 crystals, 83 quadrupole couplings of various elements lay typically 10% from the measured ones, and within 25% four times in five, though small ones can be far off."}, "notes": ["The gradients are for atoms at rest. Vzz is the tensor's principal value of largest size. A coupling is the size of eQVzz/h, for the isotope's tabulated quadrupole moment Q (Stone, IAEA, INDC(NDS)-0833, 2021, and for Bi arXiv:2503.19488). A site's number counts its element's sites in the structure's order. The gradients are calculated with harder PAW data than usual, which can change the gradients at elements other than Bi by about a tenth.", "Spin–orbit coupling is left out, which can move the gradients at and beside Bi. In our tests it moved some heavy elements' by next to nothing, and Bi's in Bi₂Se₃ by over half."], "caution": "Some of these results are doubtful; see the notes after them.", "structure": {"cell": {"a": 5.334, "b": 5.403, "c": 16.968, "alpha": 80.85, "beta": 89.9, "gamma": 89.29}, "sites": [["Bi", "1a", 0, 0, 0], ["Bi", "1a", 0.0039, 0.1634, 0.7325], ["Bi", "1a", 0.0018, 0.8973, 0.2795], ["Bi", "1a", 0.0364, 0.3031, 0.4338], ["Bi", "1a", 0.5085, 0.8018, 0.4335], ["Bi", "1a", 0.5336, 0.6668, 0.734], ["Bi", "1a", 0.5436, 0.3976, 0.2788], ["Sc", "1a", 0.5339, 0.5139, -0.0001], ["Ti", "1a", 0.0268, 0.6843, 0.6059], ["Ti", "1a", 0.0326, 0.5289, 0.88], ["Ti", "1a", 0.0332, 0.4036, 0.1186], ["Ti", "1a", 0.5028, 0.0312, 0.881], ["Ti", "1a", 0.5068, 0.9033, 0.1177], ["Ti", "1a", 0.513, 0.1854, 0.6055], ["O", "1a", 0.0519, 0.7361, 0.5033], ["O", "1a", 0.1441, 0.4228, 0.9917], ["O", "1a", 0.1951, 0.0685, 0.1219], ["O", "1a", 0.1961, 0.2005, 0.8628], ["O", "1a", 0.2625, 0.9171, 0.6417], ["O", "1a", 0.2641, 0.0792, 0.361], ["O", "1a", 0.2765, 0.4159, 0.6436], ["O", "1a", 0.2777, 0.5795, 0.362], ["O", "1a", 0.3115, 0.7134, 0.8593], ["O", "1a", 0.3264, 0.5746, 0.1208], ["O", "1a", 0.4269, 0.895, 0.9923], ["O", "1a", 0.4851, 0.2374, 0.5029], ["O", "1a", 0.5912, 0.8426, 0.222], ["O", "1a", 0.5931, 0.0519, 0.7685], ["O", "1a", 0.6963, 0.2831, 0.9119], ["O", "1a", 0.7058, 0.1949, 0.0782], ["O", "1a", 0.7503, 0.892, 0.6322], ["O", "1a", 0.7642, 0.0773, 0.3612], ["O", "1a", 0.7765, 0.5779, 0.3605], ["O", "1a", 0.7882, 0.3917, 0.6301], ["O", "1a", 0.7912, 0.7577, 0.907], ["O", "1a", 0.7968, 0.6724, 0.0816], ["O", "1a", 0.941, 0.5456, 0.767], ["O", "1a", 0.9497, 0.34, 0.2235]], "relaxed_in": "r²SCAN", "starting_structure": "a guess, made by putting other elements into another crystal's structure, and relaxing or resizing it with learned potentials"}, "values": {"sites": {"Bi1": {"Vzz_1e21_V_per_m2": 6.81, "asymmetry": 0.36, "Vzz_axis": "at 60° to its shortest bond (to O)", "isotope": "209Bi", "quadrupole_coupling_size_MHz": 69.5, "highest_NQR_line_MHz": 11.5}, "Bi2": {"Vzz_1e21_V_per_m2": -26.4, "asymmetry": 0.3, "Vzz_axis": "at 37° to its shortest bond (to O)", "isotope": "209Bi", "quadrupole_coupling_size_MHz": 269, "highest_NQR_line_MHz": 44.5}, "Bi3": {"Vzz_1e21_V_per_m2": -35.0, "asymmetry": 0.32, "Vzz_axis": "towards a neighbouring O", "isotope": "209Bi", "quadrupole_coupling_size_MHz": 358, "highest_NQR_line_MHz": 59.1}, "Bi4": {"Vzz_1e21_V_per_m2": -39.7, "asymmetry": 0.43, "Vzz_axis": "at 36° to its shortest bond (to O)", "isotope": "209Bi", "quadrupole_coupling_size_MHz": 405, "highest_NQR_line_MHz": 66.5}, "Bi5": {"Vzz_1e21_V_per_m2": -38.7, "asymmetry": 0.33, "Vzz_axis": "at 37° to its shortest bond (to O)", "isotope": "209Bi", "quadrupole_coupling_size_MHz": 395, "highest_NQR_line_MHz": 65.3}, "Bi6": {"Vzz_1e21_V_per_m2": -24.0, "asymmetry": 0.72, "Vzz_axis": "at 33° to its shortest bond (to O)", "isotope": "209Bi", "quadrupole_coupling_size_MHz": 245, "highest_NQR_line_MHz": 39.0}, "Bi7": {"Vzz_1e21_V_per_m2": -33.4, "asymmetry": 0.45, "Vzz_axis": "towards a neighbouring O", "isotope": "209Bi", "quadrupole_coupling_size_MHz": 341, "highest_NQR_line_MHz": 55.9}, "Sc": {"Vzz_1e21_V_per_m2": -3.16, "asymmetry": 0.7, "isotope": "45Sc", "quadrupole_coupling_size_MHz": 16.8, "highest_NQR_line_MHz": 3.42}, "Ti1": {"Vzz_1e21_V_per_m2": -1.6, "asymmetry": 0.88, "isotope": "49Ti", "quadrupole_coupling_size_MHz": 9.59, "highest_NQR_line_MHz": 1.88}, "Ti2": {"Vzz_1e21_V_per_m2": 2.9, "asymmetry": 0.54, "isotope": "49Ti", "quadrupole_coupling_size_MHz": 17.3, "highest_NQR_line_MHz": 3.6}, "Ti3": {"Vzz_1e21_V_per_m2": 3.33, "asymmetry": 0.21, "isotope": "49Ti", "quadrupole_coupling_size_MHz": 19.9, "highest_NQR_line_MHz": 4.24}, "Ti4": {"Vzz_1e21_V_per_m2": -2.29, "asymmetry": 0.68, "isotope": "49Ti", "quadrupole_coupling_size_MHz": 13.7, "highest_NQR_line_MHz": 2.79}, "Ti5": {"Vzz_1e21_V_per_m2": -2.38, "asymmetry": 0.91, "isotope": "49Ti", "quadrupole_coupling_size_MHz": 14.2, "highest_NQR_line_MHz": 2.78}, "Ti6": {"Vzz_1e21_V_per_m2": 1.63, "asymmetry": 0.5, "isotope": "49Ti", "quadrupole_coupling_size_MHz": 9.73, "highest_NQR_line_MHz": 2.03}, "O1": {"Vzz_1e21_V_per_m2": -1.87, "asymmetry": 0.19, "isotope": "17O", "quadrupole_coupling_size_MHz": 1.16, "highest_NQR_line_MHz": 0.345}, "O2": {"Vzz_1e21_V_per_m2": -2.21, "asymmetry": 0.56, "isotope": "17O", "quadrupole_coupling_size_MHz": 1.37, "highest_NQR_line_MHz": 0.389}, "O3": {"Vzz_1e21_V_per_m2": -2.68, "asymmetry": 0.16, "isotope": "17O", "quadrupole_coupling_size_MHz": 1.66, "highest_NQR_line_MHz": 0.495}, "O4": {"Vzz_1e21_V_per_m2": -2.09, "asymmetry": 0.18, "isotope": "17O", "quadrupole_coupling_size_MHz": 1.29, "highest_NQR_line_MHz": 0.385}, "O5": {"Vzz_1e21_V_per_m2": -2.25, "asymmetry": 0.33, "isotope": "17O", "quadrupole_coupling_size_MHz": 1.39, "highest_NQR_line_MHz": 0.409}, "O6": {"Vzz_1e21_V_per_m2": -4.69, "asymmetry": 0.31, "isotope": "17O", "quadrupole_coupling_size_MHz": 2.9, "highest_NQR_line_MHz": 0.855}, "O7": {"Vzz_1e21_V_per_m2": -2.1, "asymmetry": 0.29, "isotope": "17O", "quadrupole_coupling_size_MHz": 1.3, "highest_NQR_line_MHz": 0.384}, "O8": {"Vzz_1e21_V_per_m2": -4.44, "asymmetry": 0.42, "isotope": "17O", "quadrupole_coupling_size_MHz": 2.75, "highest_NQR_line_MHz": 0.799}, "O9": {"Vzz_1e21_V_per_m2": -1.22, "asymmetry": 0.64, "isotope": "17O", "quadrupole_coupling_size_MHz": 0.755, "highest_NQR_line_MHz": 0.212}, "O10": {"Vzz_1e21_V_per_m2": 1.56, "asymmetry": 0.63, "isotope": "17O", "quadrupole_coupling_size_MHz": 0.966, "highest_NQR_line_MHz": 0.272}, "O11": {"Vzz_1e21_V_per_m2": -2.82, "asymmetry": 0.14, "isotope": "17O", "quadrupole_coupling_size_MHz": 1.75, "highest_NQR_line_MHz": 0.522}, "O12": {"Vzz_1e21_V_per_m2": -1.87, "asymmetry": 0.1, "isotope": "17O", "quadrupole_coupling_size_MHz": 1.16, "highest_NQR_line_MHz": 0.347}, "O13": {"Vzz_1e21_V_per_m2": -2.43, "asymmetry": 0.9, "isotope": "17O", "quadrupole_coupling_size_MHz": 1.5, "highest_NQR_line_MHz": 0.404}, "O14": {"Vzz_1e21_V_per_m2": 3.48, "asymmetry": 0.57, "isotope": "17O", "quadrupole_coupling_size_MHz": 2.15, "highest_NQR_line_MHz": 0.611}, "O15": {"Vzz_1e21_V_per_m2": 1.03, "asymmetry": 0.64, "isotope": "17O", "quadrupole_coupling_size_MHz": 0.639, "highest_NQR_line_MHz": 0.18}, "O16": {"Vzz_1e21_V_per_m2": -2.62, "asymmetry": 0.3, "isotope": "17O", "quadrupole_coupling_size_MHz": 1.62, "highest_NQR_line_MHz": 0.479}, "O17": {"Vzz_1e21_V_per_m2": -3.3, "asymmetry": 0.29, "isotope": "17O", "quadrupole_coupling_size_MHz": 2.04, "highest_NQR_line_MHz": 0.603}, "O18": {"Vzz_1e21_V_per_m2": -2.09, "asymmetry": 0.98, "isotope": "17O", "quadrupole_coupling_size_MHz": 1.29, "highest_NQR_line_MHz": 0.343}, "O19": {"Vzz_1e21_V_per_m2": -2.25, "asymmetry": 0.88, "isotope": "17O", "quadrupole_coupling_size_MHz": 1.39, "highest_NQR_line_MHz": 0.376}, "O20": {"Vzz_1e21_V_per_m2": -3.42, "asymmetry": 0.3, "isotope": "17O", "quadrupole_coupling_size_MHz": 2.12, "highest_NQR_line_MHz": 0.625}, "O21": {"Vzz_1e21_V_per_m2": 1.02, "asymmetry": 0.59, "isotope": "17O", "quadrupole_coupling_size_MHz": 0.632, "highest_NQR_line_MHz": 0.179}, "O22": {"Vzz_1e21_V_per_m2": -2.06, "asymmetry": 0.5, "isotope": "17O", "quadrupole_coupling_size_MHz": 1.28, "highest_NQR_line_MHz": 0.367}, "O23": {"Vzz_1e21_V_per_m2": 3.44, "asymmetry": 0.65, "isotope": "17O", "quadrupole_coupling_size_MHz": 2.13, "highest_NQR_line_MHz": 0.596}, "O24": {"Vzz_1e21_V_per_m2": -2.77, "asymmetry": 0.65, "isotope": "17O", "quadrupole_coupling_size_MHz": 1.71, "highest_NQR_line_MHz": 0.48}}}, "ground_state": {"method": "r²SCAN", "program": "dft", "energy_above_hull_meV_per_atom": 7, "magnetic_order": "none"}, "notes_on_the_results": {"notes": ["By Löwdin's projections, Bi3's p orbital along the axis of Vzz holds 0.59 electrons, and the two across it 0.51 each on average; Bi4's p orbital along the axis of Vzz holds 0.64 electrons, and the two across it 0.51 each on average; Bi5's p orbital along the axis of Vzz holds 0.64 electrons, and the two across it 0.51 each on average. These counts move charge from anions to cations, so they compare only between sites with like neighbours, and to about 0.03 electron. In our tests an imbalance of under 0.2 electron followed the gradient poorly.", "Where the asymmetry is near 1, Vzz's sign and axis say little.", "The remaining notes are on the crystal's structure and ground state.", "Without spin–orbit coupling, a wide gap in r²SCAN of an oxide of Bi is typically within about 10% of the measured edge of absorption."]}, "run_times": {"this_property": ["r²SCAN single point with electric field gradients (38 atoms, 84 k-points, 800 eV cutoff): 2.3 min on 16 vCPUs (AMD EPYC).", "r²SCAN single point (38 atoms, 84 k-points): 62 s on 16 vCPUs (AMD EPYC).", "Together these used 53 vCPU-minutes."]}}